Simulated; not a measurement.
{"formula": "SrAg2PuF8", "space_group": "Pmmm", "property": "effective masses", "method": {"name": "r²SCAN without spin–orbit coupling or phonons, as the bare bands' conductivity masses, averaged over each edge's carriers at 300 K", "program": "The DFT code and BoltzTraP2 26.3.1"}, "notes": ["A carrier's mass is the harmonic mean over directions.", "The distance to the next band is the least at one k-point, among the states within 0.1 eV of the edge.", "The moments are held in their order, which a real crystal may have lost at 300 K. Another order, even of nearly the same energy, can halve or double a heavy mass.", "Values are capped at 50 mₑ. A heavier mass is only rough, and the interpolation's noise can make it far too light.", "In reality an actinide's 5f bands are much changed by spin–orbit coupling and by correlation, which are left out, so the figures for any edge that is made of them are only a rough guide.", "The remaining notes are on the crystal's structure and ground state.", "A partly filled 5f shell has several states in r²SCAN, and a calculation can end in one that is up to 0.1 eV per atom above the lowest, with another gap and another ranking of the magnetic orders.", "r²SCAN puts the filled 5f levels of plutonium too high and the empty ones too low, so the real gap may be much wider than r²SCAN's, as it was by 1.5 to 2 eV in our tests of three dioxides.", "r²SCAN can choose the wrong magnetic order, or give one to a crystal that really has none."], "caution": "Some of these results are doubtful; see the notes after them.", "values": {"electron_mass_mₑ": "over 50", "electron_masses_by_direction_mₑ": {"along b": "over 50", "along a": "over 50", "along c": "over 50"}, "electron_density_of_states_mass_mₑ": 41, "effective_density_of_conduction_states_at_300_K_per_cm3": 6.5e+21, "distance_to_the_next_conduction_band_of_its_spin_eV": 0.0, "hole_mass_mₑ": 12, "hole_masses_by_direction_mₑ": {"along b": 9.0, "along c": 9.5, "along a": 42}, "hole_density_of_states_mass_mₑ": 11, "effective_density_of_valence_states_at_300_K_per_cm3": 8.8e+20, "distance_to_the_next_valence_band_of_its_spin_eV": 0.0}, "structure": {"cell": {"a": 3.975, "b": 5.794, "c": 8.039}, "sites": [["Ag", "2q", 0, 0, 0.2331], ["Sr", "1f", 0.5, 0.5, 0], ["Pu", "1h", 0.5, 0.5, 0.5], ["F", "2m", 0, 0.2574, 0], ["F", "2n", 0, 0.2873, 0.5], ["F", "4v", 0.5, 0.2761, 0.2781]], "relaxed_in": "r²SCAN", "starting_structure": "a calculated one from the Alexandria database"}, "ground_state": {"method": "r²SCAN", "program": "dft", "energy_above_hull_meV_per_atom": 32, "magnetic_order": "antiferromagnetic"}, "notes_on_the_results": {"notes": ["Electrons: 850 mₑ along b, 1000 along a and 1500 along c, with a harmonic mean of 1000. Their density-of-states mass, with all bands and valleys, is 40.6 mₑ. At the edge's own wavevector, the next band of its spin lies 0.02 eV higher. Among the states within 0.1 eV of the edge, that vertical distance falls to zero.", "The gap of these bands, 0.68 eV, is well under HSE06's, 2.33, so their edges may be other states than the real ones, or have other shapes.", "The magnetic cell is twice as large as the crystal's primitive cell. That folds the bands, so the next band can be the same one, brought from another wavevector.", "The remaining notes are on the crystal's structure and ground state.", "The ground state's moments on plutonium are the spins alone, without the orbital moments that spin–orbit coupling brings. The real moments on plutonium, and their order, may be quite different, or they may vanish."], "on_the_method": {"known_error": "We have no test on magnets or on bands as narrow as its electrons' and holes', whose masses depend strongly on the functional, and whose real carriers often hop as small polarons."}}, "run_times": {"this_property": ["r²SCAN single point with band energies, 4 runs (24 atoms, 135 k-points, spin-polarised): from 59 s (bands at 33 k-points) to 4.0 min (bands at 320 k-points) on 16 vCPUs (Intel Xeon), summing to 8.7 min.", "BoltzTraP2, band interpolation and Boltzmann transport (24 atoms, 22 bands, 182 irreducible k-points): 9 s on 4 vCPUs (AMD EPYC).", "Together these used 2.3 vCPU-hours."]}}